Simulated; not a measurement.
{"formula": "Ca2InSi2", "space_group": "P4/mbm", "property": "electric field gradients and quadrupole couplings", "method": {"name": "r²SCAN", "program": "dft", "known_error": "In our tests on 74 crystals, 83 quadrupole couplings of various elements lay typically 10% from the measured ones, and within 25% four times in five, though small ones can be far off."}, "notes": ["The gradients are for atoms at rest. Vzz is the tensor's principal value of largest size. A coupling is the size of eQVzz/h, for the isotope's tabulated quadrupole moment Q (Stone, IAEA, INDC(NDS)-0833, 2021).", "Spin–orbit coupling is left out, which can move the gradients at and beside In. In our tests it moved some heavy elements' by next to nothing, and Bi's in Bi₂Se₃ by over half."], "caution": "Some of these results are doubtful; see the notes after them.", "structure": {"cell": {"a": 7.149, "c": 4.527}, "sites": [["Ca", "4g", 0.176, 0.676, 0], ["In", "2b", 0, 0, 0.5], ["Si", "4h", 0.3835, 0.8835, 0.5]], "relaxed_in": "r²SCAN", "starting_structure": "a calculated one from the Alexandria database"}, "values": {"sites": {"Ca": {"Vzz_1e21_V_per_m2": 1.32, "asymmetry": 0.48, "isotope": "43Ca", "quadrupole_coupling_size_MHz": 1.3, "highest_NQR_line_MHz": 0.271}, "In": {"Vzz_1e21_V_per_m2": -6.27, "asymmetry": 0.0, "Vzz_axis": "along c", "isotope": "115In", "quadrupole_coupling_size_MHz": 117, "highest_NQR_line_MHz": 19.5}, "Si": {"Vzz_1e21_V_per_m2": -4.35, "asymmetry": 0.52}}}, "ground_state": {"method": "r²SCAN", "program": "dft", "energy_above_hull_meV_per_atom": 58, "magnetic_order": "none"}, "notes_on_the_results": {"notes": ["By Löwdin's projections, In's p orbital along the axis of Vzz holds 0.92 electrons, and the two across it 0.66 each on average. These counts move charge from anions to cations, so they compare only between sites with like neighbours, and to about 0.03 electron. In our tests such counts followed large changes of a gradient, but not always those of about 10%.", "At Ca and Si, a coarser mesh of k-points may change the gradient by up to a quarter, or by 0.04 × 10²¹ V/m² where it is small."]}, "run_times": {"this_property": ["r²SCAN single point with electric field gradients (10 atoms, 1,664 k-points): 9 s on 16 vCPUs (AMD EPYC).", "r²SCAN single point with electric field gradients (10 atoms, 800 k-points): 28 s on 4 vCPUs (Intel Xeon).", "r²SCAN single point (10 atoms, 384 k-points): 27 s on 4 vCPUs (Intel Xeon).", "Together these used 6.1 vCPU-minutes."]}}